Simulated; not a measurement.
{"series": "HfO2 with n Gd on cation sites, n Sc on cation sites and n anion vacancies, in a cell of 32 formula units, stress-free", "what_changes": "the number n", "about": "These values are gathered from the members' own records, and the series may have further members that aren't given here. A pair of members is compared in the methods that have both. The methods disagree on it if two put it in opposite orders, each by more than any stated margin, and it's otherwise too close to tell if one is within that margin. Signs are counted likewise. A percentage is null where the mean size is within the margin. Agreement between methods doesn't show that they're right.", "quantities": [{"quantity": "the monoclinic (P2₁/c) phase's energy over the polar phase's, in meV per formula unit", "methods_and_checks": ["DFT, from structures that the learned potential PET-MAD proposed. Each semilocal functional has its own relaxations, and any other method is a single point on those of r²SCAN+rVV10. The nearest checks against measurements follow, for r²SCAN+rVV10. The tetragonal phase's energy over the monoclinic's at 0 K, against the heats of that change in hot HfO2 and ZrO2: 28% too high on 2 values (mark 30%); the change is 98% off. This missed our marks. Whether the dopants with which one lab found a high remanent polarisation (Y, La, Sr, Ba, Nd, Sm and Er) favour polar over monoclinic HfO2, at 6.25%, more than those with a low one (Al, Ga, In, Mg, Co and Ni): 42 of 42 pairs go the right way. This met our marks. The order within either group wasn't tested. Which way HfO2's phases move with more Y, Sr, Ba, Mg or Ce, against experiment: 5 of 6 go the right way. This met our marks. The wrong one is Mg's."], "members": [{"member": "n = 0 (Hf32O64)", "r²SCAN+rVV10": -44.2, "r²SCAN": -61.7, "PBEsol": -60.8, "LDA": -49.6, "HSE06": -69.3, "RPA@r²SCAN": -45.1}, {"member": "n = 1 (Hf30GdScO63)", "r²SCAN+rVV10": -38.8, "r²SCAN": -54.8, "PBEsol": -54.1, "LDA": -43.3, "HSE06": -62.8}, {"member": "n = 2 (Hf28Gd2Sc2O62)", "r²SCAN": -47.2, "PBEsol": -45.9, "LDA": -33.9, "HSE06": -57.3}]}, {"quantity": "the tetragonal (P4₂/nmc) phase's energy over the polar phase's, in meV per formula unit", "methods_and_checks": ["DFT, from structures that the learned potential PET-MAD proposed. Each semilocal functional has its own relaxations, and any other method is a single point on those of r²SCAN+rVV10. The nearest checks against measurements follow, for r²SCAN+rVV10. The tetragonal phase's energy over the monoclinic's at 0 K, against the heats of that change in hot HfO2 and ZrO2: 28% too high on 2 values (mark 30%); the change is 98% off. This missed our marks. Whether the dopants with which one lab found a high remanent polarisation (Y, La, Sr, Ba, Nd, Sm and Er) favour polar over monoclinic HfO2, at 6.25%, more than those with a low one (Al, Ga, In, Mg, Co and Ni): 42 of 42 pairs go the right way. This met our marks. The order within either group wasn't tested. Which way HfO2's phases move with more Y, Sr, Ba, Mg or Ce, against experiment: 5 of 6 go the right way. This met our marks. The wrong one is Mg's."], "members": [{"member": "n = 0 (Hf32O64)", "r²SCAN+rVV10": 81.3, "r²SCAN": 82.7, "PBEsol": 75.3, "LDA": 68.3, "HSE06": 77.2, "RPA@r²SCAN": 74.4}, {"member": "n = 1 (Hf30GdScO63)", "note": "Its own record lists a doubt. The cell that is listed as tetragonal is so only on average. It has distorted with the cell's own period, and only 65% of the Hf and Zr that could have eight bonds keep them. An undistorted tetragonal phase would lie higher.", "r²SCAN+rVV10": 37.3, "r²SCAN": 37.4, "PBEsol": 33.6, "LDA": 28.0, "HSE06": 33.6}, {"member": "n = 2 (Hf28Gd2Sc2O62)", "note": "Its own record lists a doubt. The cell that is listed as tetragonal is so only on average. It has distorted with the cell's own period, and only 43% of the Hf and Zr that could have eight bonds keep them. An undistorted tetragonal phase would lie higher.", "r²SCAN": -6.0, "PBEsol": -9.6, "LDA": -17.4, "HSE06": -9.7}]}, {"quantity": "the polar phase's gap, in eV", "methods_and_checks": ["DFT, from structures that the learned potential PET-MAD proposed. Each semilocal functional has its own relaxations, and any other method is a single point on those of r²SCAN+rVV10. The gap counts a defect's level. The nearest checks against measurements follow. The HSE06 gap, against a film of Hf0.5Zr0.5O2: 6% too high on 1 value (mark 10%). This met our marks."], "members": [{"member": "n = 0 (Hf32O64)", "r²SCAN+rVV10": 4.98, "r²SCAN": 4.98, "PBEsol": 4.38, "LDA": 4.37, "HSE06": 6.14, "G₀W₀@r²SCAN": 6.47}, {"member": "n = 1 (Hf30GdScO63)", "r²SCAN+rVV10": 3.9, "r²SCAN": 3.99, "PBEsol": 3.53, "LDA": 3.48, "HSE06": 5.07}, {"member": "n = 2 (Hf28Gd2Sc2O62)", "r²SCAN+rVV10": 4.0, "r²SCAN": 4.08, "PBEsol": 3.59, "LDA": 3.54, "HSE06": 5.14}], "agreement": {"margin": 0.03, "all methods": {"on_each_member's_sign": {"agree": 3, "disagree": 0}, "on_each_pair's_order": {"agree": 3, "disagree": 0}}, "r²SCAN against r²SCAN+rVV10": {"on_each_member's_sign": {"agree": 3, "disagree": 0}, "on_each_pair's_order": {"agree": 3, "disagree": 0}, "mean_difference": 0.0567, "mean_absolute_difference_as_percent_of_the_mean_size": 1.3, "mean_absolute_difference_in_changes_between_members_as_percent_of_their_mean_size": 8.3}, "PBEsol against r²SCAN+rVV10": {"on_each_member's_sign": {"agree": 3, "disagree": 0}, "on_each_pair's_order": {"agree": 3, "disagree": 0}, "mean_difference": -0.46, "mean_absolute_difference_as_percent_of_the_mean_size": 10.7, "mean_absolute_difference_in_changes_between_members_as_percent_of_their_mean_size": 21.3}, "LDA against r²SCAN+rVV10": {"on_each_member's_sign": {"agree": 3, "disagree": 0}, "on_each_pair's_order": {"agree": 3, "disagree": 0}, "mean_difference": -0.497, "mean_absolute_difference_as_percent_of_the_mean_size": 11.6, "mean_absolute_difference_in_changes_between_members_as_percent_of_their_mean_size": 17.6}, "HSE06 against r²SCAN+rVV10": {"on_each_member's_sign": {"agree": 3, "disagree": 0}, "on_each_pair's_order": {"agree": 3, "disagree": 0}, "mean_difference": 1.16, "mean_absolute_difference_as_percent_of_the_mean_size": 26.9, "mean_absolute_difference_in_changes_between_members_as_percent_of_their_mean_size": 2.8}}}, {"quantity": "the barrier to uniform reversal by the tetragonal structure, in meV per formula unit", "methods_and_checks": ["DFT, from structures that the learned potential PET-MAD proposed. Each semilocal functional has its own relaxations, and any other method is a single point on those of r²SCAN+rVV10. A barrier is its top over the starting state, so it leaves out the larger climb from any lower structure on the way. Barriers have no measured values. The nearest checks against measurements follow, for r²SCAN+rVV10. The steepest slope of a uniform reversal's energy against its polarisation, on the route where it's least, against the coercive fields along c of (111) HfO2 films with Ce, Y or Zr: 7.7 times as large on 5 values (mark 50%). This missed our marks. Films switch by nuclei and moving walls."], "members": [{"member": "n = 0 (Hf32O64)", "r²SCAN+rVV10": 85.6, "r²SCAN": 84.6, "PBEsol": 79.8, "LDA": 78.9, "HSE06": 80.2, "RPA@r²SCAN": 83.9}, {"member": "n = 1 (Hf30GdScO63)", "r²SCAN+rVV10": 66.7, "r²SCAN": 67.7, "PBEsol": 62.4, "LDA": 58.8, "HSE06": 62.9}, {"member": "n = 2 (Hf28Gd2Sc2O62)", "r²SCAN+rVV10": 48.7, "r²SCAN": 50.8, "PBEsol": 44.5, "LDA": 39.0, "HSE06": 45.5}], "agreement": {"margin": 2.0, "all methods": {"on_each_member's_sign": {"agree": 3, "disagree": 0}, "on_each_pair's_order": {"agree": 3, "disagree": 0}}, "r²SCAN against r²SCAN+rVV10": {"on_each_member's_sign": {"agree": 3, "disagree": 0}, "on_each_pair's_order": {"agree": 3, "disagree": 0}, "mean_difference": 0.7, "mean_absolute_difference_as_percent_of_the_mean_size": 2.0, "mean_absolute_difference_in_changes_between_members_as_percent_of_their_mean_size": 8.4}, "PBEsol against r²SCAN+rVV10": {"on_each_member's_sign": {"agree": 3, "disagree": 0}, "on_each_pair's_order": {"agree": 3, "disagree": 0}, "mean_difference": -4.77, "mean_absolute_difference_as_percent_of_the_mean_size": 7.1, "mean_absolute_difference_in_changes_between_members_as_percent_of_their_mean_size": 4.3}, "LDA against r²SCAN+rVV10": {"on_each_member's_sign": {"agree": 3, "disagree": 0}, "on_each_pair's_order": {"agree": 3, "disagree": 0}, "mean_difference": -8.1, "mean_absolute_difference_as_percent_of_the_mean_size": 12.1, "mean_absolute_difference_in_changes_between_members_as_percent_of_their_mean_size": 8.1}, "HSE06 against r²SCAN+rVV10": {"on_each_member's_sign": {"agree": 3, "disagree": 0}, "on_each_pair's_order": {"agree": 3, "disagree": 0}, "mean_difference": -4.13, "mean_absolute_difference_as_percent_of_the_mean_size": 6.2, "mean_absolute_difference_in_changes_between_members_as_percent_of_their_mean_size": 6.0}}}, {"quantity": "the barrier to uniform reversal across the cation planes, in meV per formula unit", "methods_and_checks": ["DFT, from structures that the learned potential PET-MAD proposed. Each semilocal functional has its own relaxations, and any other method is a single point on those of r²SCAN+rVV10. A barrier is its top over the starting state, so it leaves out the larger climb from any lower structure on the way. Barriers have no measured values. The nearest checks against measurements follow, for r²SCAN+rVV10. The steepest slope of a uniform reversal's energy against its polarisation, on the route where it's least, against the coercive fields along c of (111) HfO2 films with Ce, Y or Zr: 7.7 times as large on 5 values (mark 50%). This missed our marks. Films switch by nuclei and moving walls."], "members": [{"member": "n = 0 (Hf32O64)", "r²SCAN+rVV10": 167.7, "r²SCAN": 182.0, "PBEsol": 170.5, "LDA": 166.2, "HSE06": 200.1, "RPA@r²SCAN": 180.2}, {"member": "n = 1 (Hf30GdScO63)", "r²SCAN+rVV10": 164.8, "r²SCAN": 176.2, "PBEsol": 164.3, "LDA": 161.9, "HSE06": 192.4}, {"member": "n = 2 (Hf28Gd2Sc2O62)", "r²SCAN+rVV10": 161.2, "r²SCAN": 171.2, "PBEsol": 160.5, "LDA": 158.5, "HSE06": 186.9}], "agreement": {"margin": 2.0, "all methods": {"on_each_member's_sign": {"agree": 3, "disagree": 0}, "on_each_pair's_order": {"agree": 3, "disagree": 0}}, "r²SCAN against r²SCAN+rVV10": {"on_each_member's_sign": {"agree": 3, "disagree": 0}, "on_each_pair's_order": {"agree": 3, "disagree": 0}, "mean_difference": 11.9, "mean_absolute_difference_as_percent_of_the_mean_size": 7.2, "mean_absolute_difference_in_changes_between_members_as_percent_of_their_mean_size": 66.2}, "PBEsol against r²SCAN+rVV10": {"on_each_member's_sign": {"agree": 3, "disagree": 0}, "on_each_pair's_order": {"agree": 3, "disagree": 0}, "mean_difference": 0.533, "mean_absolute_difference_as_percent_of_the_mean_size": 0.8, "mean_absolute_difference_in_changes_between_members_as_percent_of_their_mean_size": 53.8}, "LDA against r²SCAN+rVV10": {"on_each_member's_sign": {"agree": 3, "disagree": 0}, "on_each_pair's_order": {"agree": 3, "disagree": 0}, "mean_difference": -2.37, "mean_absolute_difference_as_percent_of_the_mean_size": 1.4, "mean_absolute_difference_in_changes_between_members_as_percent_of_their_mean_size": 21.5}, "HSE06 against r²SCAN+rVV10": {"on_each_member's_sign": {"agree": 3, "disagree": 0}, "on_each_pair's_order": {"agree": 3, "disagree": 0}, "mean_difference": 28.6, "mean_absolute_difference_as_percent_of_the_mean_size": 17.4, "mean_absolute_difference_in_changes_between_members_as_percent_of_their_mean_size": 103.1}}}, {"quantity": "the barrier on the lowest free path found, in meV per formula unit", "methods_and_checks": ["DFT, from structures that the learned potential PET-MAD proposed. Each semilocal functional has its own relaxations, and any other method is a single point on those of r²SCAN+rVV10. A barrier is its top over the starting state, so it leaves out the larger climb from any lower structure on the way. On a free path the rows of atoms needn't reverse in step, so its barrier depends on the cell's size. The main method is r²SCAN+rVV10. The other methods have only the saddle that is highest in the main one. Barriers have no measured values. The nearest checks against measurements follow, for r²SCAN+rVV10. The steepest slope of a uniform reversal's energy against its polarisation, on the route where it's least, against the coercive fields along c of (111) HfO2 films with Ce, Y or Zr: 7.7 times as large on 5 values (mark 50%). This missed our marks. Films switch by nuclei and moving walls."], "members": [{"member": "n = 0 (Hf32O64)", "r²SCAN+rVV10": 60.9, "r²SCAN": 65.4, "PBEsol": 60.0, "LDA": 59.7}, {"member": "n = 1 (Hf30GdScO63)", "r²SCAN+rVV10": 48.5, "r²SCAN": 53.2, "PBEsol": 48.0, "LDA": 46.4, "HSE06": 58.4}, {"member": "n = 2 (Hf28Gd2Sc2O62)", "r²SCAN+rVV10": 38.0, "r²SCAN": 39.3, "PBEsol": 34.6, "LDA": 28.3, "HSE06": 36.2}]}, {"quantity": "the polarisation that reverses by the tetragonal structure, in μC/cm²", "methods_and_checks": ["DFT, from structures that the learned potential PET-MAD proposed. Each semilocal functional has its own relaxations, and any other method is a single point on those of r²SCAN+rVV10. The nearest checks against measurements follow, for r²SCAN+rVV10. The polarisation by the tetragonal route, against spontaneous ones inferred from Y-doped HfO2 films: 12% off on 3 values (mark 20%). This met our marks. That polarisation, against √3 times the remanent one of (111) HfO2 films with Ce, Y or Zr: 2.1 times as large on 5 values (mark 20%); the changes are 46% off; 2 of 2 go the right way. This missed our marks. A remanent value counts only the part of a film that is polar and switches."], "members": [{"member": "n = 0 (Hf32O64)", "r²SCAN+rVV10": 53.9, "r²SCAN": 52.2, "PBEsol": 54.4, "LDA": 56.9}, {"member": "n = 1 (Hf30GdScO63)", "r²SCAN+rVV10": 50.0, "r²SCAN": 48.2, "PBEsol": 50.3, "LDA": 52.5}, {"member": "n = 2 (Hf28Gd2Sc2O62)", "r²SCAN+rVV10": 44.9, "r²SCAN": 43.6, "PBEsol": 45.3, "LDA": 46.8}], "agreement": {"margin": 0.3, "all methods": {"on_each_member's_sign": {"agree": 3, "disagree": 0}, "on_each_pair's_order": {"agree": 3, "disagree": 0}}, "r²SCAN against r²SCAN+rVV10": {"on_each_member's_sign": {"agree": 3, "disagree": 0}, "on_each_pair's_order": {"agree": 3, "disagree": 0}, "mean_difference": -1.6, "mean_absolute_difference_as_percent_of_the_mean_size": 3.2, "mean_absolute_difference_in_changes_between_members_as_percent_of_their_mean_size": 5.6}, "PBEsol against r²SCAN+rVV10": {"on_each_member's_sign": {"agree": 3, "disagree": 0}, "on_each_pair's_order": {"agree": 3, "disagree": 0}, "mean_difference": 0.4, "mean_absolute_difference_as_percent_of_the_mean_size": 0.8, "mean_absolute_difference_in_changes_between_members_as_percent_of_their_mean_size": 2.2}, "LDA against r²SCAN+rVV10": {"on_each_member's_sign": {"agree": 3, "disagree": 0}, "on_each_pair's_order": {"agree": 3, "disagree": 0}, "mean_difference": 2.47, "mean_absolute_difference_as_percent_of_the_mean_size": 5.0, "mean_absolute_difference_in_changes_between_members_as_percent_of_their_mean_size": 12.2}}}, {"quantity": "the polarisation that reverses across the cation planes, in μC/cm²", "methods_and_checks": ["DFT, from structures that the learned potential PET-MAD proposed. Each semilocal functional has its own relaxations, and any other method is a single point on those of r²SCAN+rVV10. The nearest checks against measurements follow, for r²SCAN+rVV10. The polarisation by the tetragonal route, against spontaneous ones inferred from Y-doped HfO2 films: 12% off on 3 values (mark 20%). This met our marks. That polarisation, against √3 times the remanent one of (111) HfO2 films with Ce, Y or Zr: 2.1 times as large on 5 values (mark 20%); the changes are 46% off; 2 of 2 go the right way. This missed our marks. A remanent value counts only the part of a film that is polar and switches."], "members": [{"member": "n = 0 (Hf32O64)", "r²SCAN+rVV10": 68.2, "r²SCAN": 69.3, "PBEsol": 67.7, "LDA": 67.4}, {"member": "n = 1 (Hf30GdScO63)", "r²SCAN+rVV10": 67.2, "r²SCAN": 68.3, "PBEsol": 67.0, "LDA": 66.8}, {"member": "n = 2 (Hf28Gd2Sc2O62)", "r²SCAN+rVV10": 69.3, "r²SCAN": 70.1, "PBEsol": 69.2, "LDA": 69.5}], "agreement": {"margin": 0.3, "all methods": {"on_each_member's_sign": {"agree": 3, "disagree": 0}, "on_each_pair's_order": {"agree": 3, "disagree": 0}}, "r²SCAN against r²SCAN+rVV10": {"on_each_member's_sign": {"agree": 3, "disagree": 0}, "on_each_pair's_order": {"agree": 3, "disagree": 0}, "mean_difference": 1.0, "mean_absolute_difference_as_percent_of_the_mean_size": 1.5, "mean_absolute_difference_in_changes_between_members_as_percent_of_their_mean_size": 14.3}, "PBEsol against r²SCAN+rVV10": {"on_each_member's_sign": {"agree": 3, "disagree": 0}, "on_each_pair's_order": {"agree": 3, "disagree": 0}, "mean_difference": -0.267, "mean_absolute_difference_as_percent_of_the_mean_size": 0.4, "mean_absolute_difference_in_changes_between_members_as_percent_of_their_mean_size": 19.0}, "LDA against r²SCAN+rVV10": {"on_each_member's_sign": {"agree": 3, "disagree": 0}, "on_each_pair's_order": {"agree": 3, "disagree": 0}, "mean_difference": -0.333, "mean_absolute_difference_as_percent_of_the_mean_size": 0.7, "mean_absolute_difference_in_changes_between_members_as_percent_of_their_mean_size": 47.6}}}]}